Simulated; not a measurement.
{"material": "rutile TiO₂ with 2 Al for Ti and 1 O vacancy in 12 formula units, with its cations in a quasi-random order, stress-free", "wanted": "its energy against competing phases", "series": ["rutile TiO₂ with n times 2 Al for Ti and 1 O vacancy, with its cations in a quasi-random order, stress-free: the share changes"], "method": "Plane-wave PAW DFT in VASP 6.6.1 (a patched build, r10), at 0 K and without spin, in a neutral periodic cell, Ti₁₀Al₂O₂₃. It has a cutoff of 600 eV, mostly the GW potentials, a correction for Pulay stress, and 8 k-points, moved a quarter of a step off Γ. Its cations' order is the one in that cell whose pair correlations are nearest to a random alloy's. The learned potential PET-MAD relaxed all 12 distinct arrangements of its vacancies. It then searched for distortions from 202 shaken starts, and PBEsol relaxed its lowest 3 minima and went on from the lowest. The arrangements had two searches, of which the second and longer favoured symmetric ones, and replaced the first only if PBEsol put it 3 meV per formula unit lower. As the cell repeats, its added Al atoms form endless rows of sites under 4.7 Å apart. Each functional relaxed the atoms and the lattice itself, and went on downhill wherever a vibration at Γ was unstable, alone or with a strain, whose stiffness was taken from the learned potential. So only distortions with this cell's period were tried. Each other phase has its own search and relaxations, in a cell and on a k-mesh of its own. The α-PbO₂-type and corundum cells had no test of their vibrations in DFT. HSE06's energies are for the r²SCAN+rVV10 structures, as PBEsol's on a fine k-mesh plus the hybrid's change from it on a coarse one.", "definitions": "A formula unit is that of the undoped host, TiO₂, with its share of any added or missing atoms. Energies have no zero-point or thermal part, and no surfaces. A cell's framework is the bonds of the cations on Ti's sites, up to 1.3 times each one's mean length. The cell counts as its phase while it keeps most of the ideal framework's bonds, gains few others, and keeps roughly its shape, so it may be tilted, distorted, or rebuilt around a dopant. Coordinations are Hoppe's effective ones. Other compounds of these elements, which weren't tried, may lie lower.", "known_errors": ["Against measurements, where the first method is judged by marks that were set beforehand.", "The enthalpy from undoped rutile to anatase, brookite and α-PbO₂-type TiO₂, in r²SCAN+rVV10, PBEsol, the LDA and HSE06: 3 changes are off by 169%, 287%, 240% and 305% of their mean size (mark 50%); the sign is right in 0, 0, 0 and 0 of 3 (mark 100%). That misses.", "No energy of splitting has a check against measurements.", "Every method here puts undoped anatase, brookite and α-PbO₂-type TiO₂ below rutile, though all three are measured to lie above it.", "In four cases, finer k-meshes moved these energies by up to 1.5 meV per formula unit (6% of that difference), and HSE06's by up to 4 meV (1% of that one).", "A doped cell is one arrangement, and not an average over them. So the arrangement, and the cell's shape, can decide the sign of a change, and of a trend with the share.", "The learned potential slightly favours polar forms. Of the first 135 cells that were searched again from another seed, two ended lower, by 1 and 4 meV per formula unit. "], "a_formula_unit_could_split_into": {"rutile TiO₂": 0.833, "corundum Al₂O₃": 0.083}, "the anatase phase's energy over the rutile one's, in meV per formula unit": {"r²SCAN+rVV10": -14.4, "PBEsol": -73.0, "LDA": -35.3, "HSE06": -104.6, "methods_agree_on_the_sign": "yes"}, "the α-PbO₂-type phase's energy over the rutile one's, in meV per formula unit": {"r²SCAN+rVV10": 6.4, "PBEsol": 6.7, "LDA": 0.3, "HSE06": 24.0, "methods_agree_on_the_sign": "too close to tell"}, "its energy over the compounds into which it could split, in meV per formula unit": {"r²SCAN+rVV10": 163.7, "PBEsol": 147.2, "LDA": 164.7, "HSE06": 141.1, "methods_agree_on_the_sign": "yes"}, "changes": {"from": "rutile TiO₂, stress-free", "the anatase phase's energy over the rutile one's, in meV per formula unit": {"r²SCAN+rVV10": -10.1, "PBEsol": -10.2, "LDA": -0.7, "HSE06": -13.3, "methods_agree_on_the_sign": "too close to tell"}, "the α-PbO₂-type phase's energy over the rutile one's, in meV per formula unit": {"r²SCAN+rVV10": 33.0, "PBEsol": 29.1, "LDA": 28.8, "HSE06": 30.2, "methods_agree_on_the_sign": "yes"}}, "each_phase_in_r²SCAN+rVV10": {"rutile": {"space_group": "P1", "a_b_c_A": [4.555, 4.556, 2.948], "volume_per_formula_unit_A3": 30.58, "mean_bond_A_and_coordination": {"Ti": [1.943, 5.7], "Al": [1.851, 4.9]}, "framework's_bonds": {"ideal": 69, "lost": 0, "new": 0}, "largest_shift_from_an_ideal_site_A": 0.37, "HSE06_gap_eV": 3.52}, "anatase": {"space_group": "P1", "a_b_c_A": [3.709, 3.825, 9.592], "volume_per_formula_unit_A3": 34.01, "mean_bond_A_and_coordination": {"Ti": [1.923, 5.5], "Al": [1.868, 5.5]}, "framework's_bonds": {"ideal": 69, "lost": 1, "new": 0}, "largest_shift_from_an_ideal_site_A": 1.03, "HSE06_gap_eV": 4.27}, "α-PbO₂-type": {"space_group": "P1", "a_b_c_A": [4.509, 5.462, 4.888], "volume_per_formula_unit_A3": 30.09, "mean_bond_A_and_coordination": {"Ti": [1.932, 5.4], "Al": [1.85, 4.9]}, "framework's_bonds": {"ideal": 69, "lost": 0, "new": 0}, "largest_shift_from_an_ideal_site_A": 0.42, "HSE06_gap_eV": 4.27}, "rutile TiO₂": {"space_group": "P4_2/mnm", "a_b_c_A": [4.584, 4.584, 2.951], "volume_per_formula_unit_A3": 31.0, "mean_bond_A_and_coordination": {"Ti": [1.954, 6.0]}, "framework's_bonds": {"ideal": 48, "lost": 0, "new": 0}, "largest_shift_from_an_ideal_site_A": 0.0, "HSE06_gap_eV": 3.4}, "corundum Al₂O₃": {"space_group": "R-3c", "a_b_c_A": [4.75, 4.75, 12.963], "volume_per_formula_unit_A3": 42.21, "mean_bond_A_and_coordination": {"Al": [1.899, 5.8]}, "framework's_bonds": {"ideal": 24, "lost": 0, "new": 0}, "largest_shift_from_an_ideal_site_A": 0.0, "HSE06_gap_eV": 8.2}}, "run_times": ["a search with the learned potential PET-MAD, 5 runs (10 to 35 atoms): 32 to 184 s each on 16 vCPUs (AMD EPYC, Intel Xeon).", "a search with the learned potential PET-MAD, 3 runs (35 atoms): 261 to 316 s each on 32 vCPUs (AMD EPYC).", "PBEsol relaxation in VASP, 12 runs (35 atoms): 191 to 1,053 s each on 32 vCPUs (AMD EPYC, Intel Xeon).", "PBEsol forces on displaced atoms in VASP, 26 runs (35 atoms): 1,036 to 3,566 s each on 32 vCPUs (AMD EPYC, Intel Xeon).", "r²SCAN+rVV10 relaxation in VASP, 5 runs (35 atoms): 714 to 1,321 s each on 32 vCPUs (AMD EPYC, Intel Xeon).", "PBEsol permittivity and Born charges by perturbation theory in VASP, 3 runs (35 atoms): 981 to 1,672 s each on 32 vCPUs (AMD EPYC).", "r²SCAN+rVV10 forces on displaced atoms in VASP, 16 runs (35 atoms): 732 to 3,209 s each on 32 vCPUs (AMD EPYC, Intel Xeon).", "r²SCAN+rVV10 relaxation under constant forces in VASP, 2 runs (35 atoms): 1,143 to 1,255 s each on 32 vCPUs (AMD EPYC, Intel Xeon).", "r²SCAN+rVV10 levels on a fine mesh in VASP (35 atoms): 375 s on 32 vCPUs (Intel Xeon).", "PBEsol relaxation under constant forces in VASP, 2 runs (35 atoms): 474 to 518 s each on 32 vCPUs (AMD EPYC).", "PBEsol levels on a fine mesh in VASP, 4 runs (35 atoms): 307 to 414 s each on 32 vCPUs (AMD EPYC).", "LDA relaxation in VASP, 3 runs (35 atoms): 547 to 864 s each on 32 vCPUs (AMD EPYC).", "LDA forces on displaced atoms in VASP, 13 runs (35 atoms): 242 to 1,503 s each on 32 vCPUs (AMD EPYC, Intel Xeon).", "LDA permittivity and Born charges by perturbation theory in VASP (35 atoms): 691 s on 32 vCPUs (AMD EPYC).", "LDA relaxation under constant forces in VASP, 2 runs (35 atoms): 311 to 345 s each on 32 vCPUs (AMD EPYC).", "LDA levels on a fine mesh in VASP (35 atoms): 388 s on 32 vCPUs (AMD EPYC).", "HSE06 single point in VASP, 5 runs (10 to 35 atoms): 59 to 1,574 s each on 32 vCPUs (AMD EPYC, Intel Xeon).", "dielectric-dependent hybrid single point in VASP (35 atoms): 1,429 s on 32 vCPUs (AMD EPYC).", "PBEsol relaxation in VASP, 6 runs (10 to 24 atoms): 11 to 577 s each on 16 vCPUs (AMD EPYC, Intel Xeon).", "PBEsol forces on displaced atoms in VASP, 8 runs (24 atoms): 512 to 931 s each on 16 vCPUs (AMD EPYC, Intel Xeon).", "r²SCAN+rVV10 relaxation in VASP, 2 runs (10 to 24 atoms): 203 to 1,492 s each on 16 vCPUs (AMD EPYC).", "PBEsol permittivity and Born charges by perturbation theory in VASP (24 atoms): 1,226 s on 16 vCPUs (AMD EPYC).", "r²SCAN+rVV10 forces on displaced atoms in VASP, 2 runs (24 atoms): 730 to 773 s each on 16 vCPUs (Intel Xeon).", "LDA relaxation in VASP, 2 runs (10 to 24 atoms): 18 to 877 s each on 16 vCPUs (AMD EPYC, Intel Xeon).", "LDA forces on displaced atoms in VASP (24 atoms): 286 s on 16 vCPUs (Intel Xeon).", "PBEsol levels on a fine mesh in VASP, 2 runs (10 to 24 atoms): 49 to 295 s each on 16 vCPUs (AMD EPYC, Intel Xeon)."]}